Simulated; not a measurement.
{"formula": "Ta5Nb4W", "space_group": "P4/mmm", "property": "orbital make-up of the electronic states", "method": {"name": "r²SCAN, with Löwdin's projections of the states", "program": "our DFT code", "known_error": "In our tests on 61 crystals, our DFT code and VASP agreed within 0.05 eV on a centre and 1 point on a share nine times in ten, but another choice of orbitals often changes a share by 10 to 60% of itself, and typically moves a centre by 0.1 eV, or by 0.3 for an early metal's d and 0.7 for a metal's p."}, "notes": ["Our DFT code projects the states on free atoms' orbitals, made orthogonal by Löwdin's method, and our own script averages over energy, so counts and shares are approximate.", "A shell's centre is the mean energy of the middle 80% of its filled states, over all its element's atoms, and its marks are the means around their 10% and 90% points. Its count includes its share of the bonds, so a formally empty shell has one too.", "Energies are from the Fermi level, and states are counted down to −17 eV. A shell may have gaps between its marks, so its centre is a mean and needn't be a level. Weight in a distant band can pull a mark far out, and the centre too.", "Densities of states are of both spins, and are converged to about 5%, except beside narrow peaks and in dips. Those at the Fermi level are averaged over about 0.1 eV, so beside a steep edge they take in its tail.", "The rest of the states lies in shells that aren't named, such as most elements' outer s, or in no orbital, as between the atoms. Most metals' empty p shells aren't projected on, so their neighbours' counts and shares take in part of that weight.", "These states are calculated without spin–orbit coupling, which would split Ta 5d and W 5d."], "structure": {"cell": {"a": 3.283, "c": 16.503}, "sites": [["Ta", "1a", 0, 0, 0], ["Ta", "2g", 0, 0, 0.2019], ["Ta", "2g", 0, 0, 0.4046], ["Nb", "2h", 0.5, 0.5, 0.1011], ["Nb", "2h", 0.5, 0.5, 0.3021], ["W", "1d", 0.5, 0.5, 0.5]], "relaxed_in": "r²SCAN", "starting_structure": "a calculated one from the Alexandria database"}, "values": {"filled_shells": {"Ta 5d": {"electrons_per_atom": 3.9, "centre_eV": -1.73, "lower_mark_eV": -3.7, "upper_mark_eV": -0.3}, "Nb 4d": {"electrons_per_atom": 4.3, "centre_eV": -1.7, "lower_mark_eV": -3.6, "upper_mark_eV": -0.3}, "W 5d": {"electrons_per_atom": 5.0, "centre_eV": -2.02, "lower_mark_eV": -4.0, "upper_mark_eV": -0.4}}, "states_at_the_fermi_level_per_eV_per_atom": 1.25, "mean_states_per_eV_per_atom_in_ranges_from_the_fermi_level": {"−1.5 to 0 eV": 1.44, "−0.3 to 0 eV": 1.47, "0 to 0.3 eV": 1.05, "0 to 1.5 eV": 0.57}, "shares_at_the_fermi_level_percent": {"Ta 5d": 41, "Nb 4d": 37, "W 5d": 7, "the rest": 15}, "states_at_the_fermi_level_per_eV_per_atom_of_its_element": {"Ta 5d": 1.02, "Nb 4d": 1.16, "W 5d": 0.93}}, "ground_state": {"method": "r²SCAN", "program": "our DFT code", "energy_above_hull_meV_per_atom": 16, "magnetic_order": "none"}, "notes_on_the_results": {"notes": ["Within 1.5 eV of the Fermi level the density of states, per eV and atom and averaged over about 0.1 eV, is highest (1.78) at −0.35 eV. It stays above half of that from −1.93 to +0.28 eV, which reaches beyond those 1.5 eV. Within 1.5 eV of the Fermi level it is lowest (0.27) at +1.25 eV."]}, "run_times": {"this_property": ["Our DFT code, r²SCAN single point with density of states (10 atoms, 363 k-points, 1,600-point k-mesh for the density of states): 17 s on 16 vCPUs (AMD EPYC)."]}}